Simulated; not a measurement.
{"formula": "RbNa2Sn2I7", "space_group": "Imm2", "property": "relaxed structure and formation energy", "method": {"name": "r²SCAN+rVV10", "program": "our DFT code"}, "notes": ["The values with spin–orbit coupling rest on a further run, with no atom moved. All the others leave it out. In our tests on six compounds, our DFT code and VASP differed by 0.01 eV per atom on average in the coupling's effect on the formation energy.", "The hull is built from a list of measured and predicted phases of these elements, in the same method. Most of those were relaxed by a learned potential and then loosely by DFT, which in a few left the potential's cell as it was.", "A label such as I1 counts that element's sites, in the structure's order.", "The formation energy is relative to bcc Rb, bcc Na, grey Sn and solid I₂.", "Our list of phases has no other structure of this formula, so none was compared.", "With spin–orbit coupling a gap in r²SCAN+rVV10 is usually too narrow, so it needn't be nearer the real one than the gap without."], "caution": "Some of these results are doubtful; see the notes after them.", "structure": {"cell": {"a": 6.271, "b": 24.536, "c": 6.304}, "sites": [["Rb", "2a", 0, 0, 0], ["Na", "4d", 0, 0.2506, 0.4407], ["Sn", "4d", 0, 0.3755, 0.9483], ["I", "2b", 0, 0.5, 0.9096], ["I", "4d", 0, 0.1189, 0.4368], ["I", "4d", 0, 0.2461, 0.941], ["I", "4d", 0, 0.3825, 0.4264]], "relaxed_in": "r²SCAN+rVV10", "before_relaxation": {"source": "a calculated one from the Alexandria database", "space_group": "Imm2", "cell": {"a": 6.377, "b": 25.518, "c": 6.462}, "sites": [["Rb", "2a", 0, 0, 0], ["Na", "4d", 0, 0.2513, 0.3802], ["Sn", "4d", 0, 0.3774, 0.8968], ["I", "2b", 0, 0.5, 0.845], ["I", "4d", 0, 0.1216, 0.3713], ["I", "4d", 0, 0.2528, 0.8805], ["I", "4d", 0, 0.3804, 0.364]]}}, "values": {"formation_energy_eV_per_atom": -1.013, "energy_above_hull_meV_per_atom": 36, "cohesive_energy_eV_per_atom": 2.7, "band_gap_eV": 1.03, "gap_is_direct": true, "least_direct_gap_eV": 1.03, "density_g_per_cm3": 4.3, "volume_Å3_per_atom": 40.42, "magnetic_order": "none", "formation_energy_with_spin_orbit_eV_per_atom": -0.997, "band_gap_with_spin_orbit_eV": 0.8, "least_direct_gap_with_spin_orbit_eV": 0.8, "dimensions_of_bonding": 3, "is_polar": true, "nearest_neighbours_Å": {"Sn–I": 3.02, "Na–I": 3.14, "Rb–I": 4.01}, "neighbours": {"Rb": "10 I at 4.01 to 4.59 Å [2 more I at 4.87 Å]", "Na": "6 I at 3.14 to 3.24 Å [NaI₆ octahedron, angles 88 to 94°]", "Sn": "6 I at 3.02 to 3.29 Å [SnI₆ octahedron, angles 82 to 94°]", "I1": "2 Sn at 3.06 Å (171° apart) and 2 Rb at 4.06 Å", "I2": "2 Sn at 3.14 Å, 1 Na at 3.23 Å and 2 Rb at 4.01 and 4.59 Å", "I3": "4 Na (2 at 3.14, 1 at 3.15 and 1 at 3.16 Å) and 1 Sn at 3.18 Å", "I4": "2 Sn at 3.02 and 3.29 Å, 1 Na at 3.24 Å and 2 Rb at 4.28 Å"}, "lowest_mixture_of_other_formulas": [{"formula": "RbSnI3", "space_group": "Pnma", "share_of_atoms": 0.417, "formation_energy_eV_per_atom": -1.028, "structure_is_from": "the Materials Project"}, {"formula": "NaI", "space_group": "Fm-3m", "share_of_atoms": 0.333, "formation_energy_eV_per_atom": -1.472, "structure_is_from": "the Materials Project"}, {"formula": "SnI2", "space_group": "P3m1", "share_of_atoms": 0.25, "formation_energy_eV_per_atom": -0.523, "structure_is_by_analogy": true}], "energy_above_that_mixture_meV_per_atom": 36}, "notes_on_the_results": {"notes": ["DFT reaches this structure both by itself and after a learned potential has taken the relaxation's first steps. No distortion of lower symmetry was looked for, except any that an order of spins or orbitals brings, so the crystal may be unstable against one.", "The crystal's relaxation moved far from the starting structure.", "Through its 6 I, Na shares edges with 4 Na and 4 Sn, and corners with 4 Na (Na–I–Na 176 to 177°). Through its 6 I, Sn shares edges with 4 Na, and corners with 5 Sn (Sn–I–Sn 171 to 174°). That count leaves out Rb.", "No moments survive from a start with parallel spins.", "The band gap is direct, at the zone-boundary point k = (0.5, 0, 0.5). Here k is in the reciprocal axes of the conventional cell.", "At its size, the gap in r²SCAN+rVV10 is typically 20 to 40% too narrow, by our tests, and can be under half the real one."], "on_the_method": {"known_error": "On compounds with a large volume per atom in our tests, it missed measured formation enthalpies by 0.06 eV per atom and volumes by 1.7% on average. Its competing phases and elements may have used any of our builds. Put on one zero, their energies agreed within 0.13 meV per atom in nine of ten, but about one magnetic run in fifty ended in another state."}}, "run_times": {"relaxation_and_ground_state": ["The learned potential PET-MAD, first guess at the structure, which DFT may not use (12 atoms): 9 s on 4 vCPUs (AMD EPYC).", "Our DFT code, r²SCAN+rVV10 single point, 3 runs (12 atoms, 24 k-points): from 23 s to 38 s (spin-polarised) on 4 vCPUs (Intel Xeon), summing to 99 s.", "Our DFT code, r²SCAN+rVV10 relaxation, 3 runs (12 atoms): from 19 s (24 k-points, 7 steps) to 36 s (24 k-points, 11 steps) on 16 vCPUs (Intel Xeon), summing to 89 s.", "Our DFT code, r²SCAN+rVV10 relaxation (12 atoms, 15 k-points, 9 steps): 38 s on 4 vCPUs (Intel Xeon).", "Our DFT code, r²SCAN+rVV10 single point with band energies, 2 runs (12 atoms, 24 k-points): 15 s (bands at 23 k-points) and 20 s (bands at 60 k-points) on 16 vCPUs (Intel Xeon).", "Our DFT code, r²SCAN+rVV10 single point with band energies, 2 runs (12 atoms, 24 k-points): 28 s (bands at 6 k-points) and 35 s (bands at 9 k-points) on 4 vCPUs (Intel Xeon).", "Our DFT code, r²SCAN+rVV10+SOC single point with band energies, 2 runs (12 atoms, 24 k-points): 31 s (bands at 11 k-points) and 58 s (with a search for the band edges over many further k-points) on 16 vCPUs (Intel Xeon).", "Together these used 71 vCPU-minutes."]}}